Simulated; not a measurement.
{"material": "Im-3m Ta(100) on I4/mmm In(001)", "family": "joints between two conductors", "design": {"substrate": "In", "film": "Ta", "fit": 1}, "method": "One abrupt interface between two stoichiometric slabs in vacuum, at 0 K, with the film strained to the substrate. Each crystal was relaxed beforehand in r²SCAN+rVV10 in VASP. The learned potential PET-MAD ranked its faces and endings, and with D3 chose the arrangement, and but for a ferromagnet set the film's thinning and inner displacements and each slab's far face, which DFT holds as they are. r²SCAN+rVV10 in our DFT code (PAW, 480 eV, dipole correction) relaxed up to 6 Å on each side of the interface, and the same atoms of each slab alone, for up to three pairs of endings. The values are those of the pair with the highest work of separation less what its two cuts cost in the potential.", "check_against_measurements": {"summary": "The works were compared with published values for 30 pairs. The 6 pairs of solid elements, whose values rest on estimated surface energies, were 0.27 J/m² off (root mean square), but the 24 of a metal on a carbide, nitride or boride, mostly measured as liquid drops and then raised by 28% (the median by which the solid metals' calculated surface energies exceed their liquids' measured surface tensions), were 1.3 J/m² too high on average, and their differences hardly beat predicting none (1.15 against 1.26 J/m²). The work functions of 41 faces, nearly all of elements, were 0.31 eV off, and 0.11 eV too low on average. Works between other compounds, and the distance, are unchecked. About a fifth of the library was added after this comparison: most of its magnets, ordered alloys and semimetals, every crystal of over 24 atoms, and those with Pr, Nd or a noble gas.", "properties": {"work of separation": {"bar": "missed, with an error in a change of 1.18 J/m², against a bar of 0.45 and 1.44 for predicting no change", "least_change_taken_as_resolved": "1.45 J/m²"}, "contact potential": {"bar": "missed, with an error in a change of 0.41 eV, against a bar of 0.30 and 0.82 for predicting no change", "least_change_taken_as_resolved": "0.45 eV"}}}, "warnings": ["Nothing tests whether the two crystals would react, or whether this interface could be grown. Other faces, endings or oxygen contents can give very different values."], "substrate": {"formula": "In", "space_group": "I4/mmm", "face": "(001)", "cells_in_the_ending": 1, "outer_planes_before_relaxing": "In, In at 2.4 Å", "bare_work_function_eV": 3.96}, "film": {"formula": "Ta", "space_group": "Im-3m", "face": "(100)", "cells_in_the_ending": 1, "outer_planes_before_relaxing": "Ta, Ta at 1.6 Å", "bare_work_function_eV": 3.98}, "fit": "1 cell of Ta(100) on 1 of In(001), with [010] along [100], in 10.9 Å² and 12 atoms; the film is strained by +0.4% and +0.4% in the plane and −0.5% along its normal", "values": {"work_of_separation_J_per_m2": 2.95, "shortest_distance_across_A": 2.98, "contact_potential_eV": 0.02}, "standard_errors": {}, "definitions": {"work_of_separation_J_per_m2": "The energy to part the interface into two relaxed slabs, with the film still strained.", "shortest_distance_across_A": "The shortest distance between an atom of the substrate and one of the film.", "contact_potential_eV": "The film's work function less the substrate's, on the bare faces that join."}, "search": ["the learned potential PET-MAD, with D3's dispersion, relaxed 32 placings, and has a work of separation of 3.11 J/m² for this one"], "other_endings": [], "bonding": "shortest distance across 2.98 Å (Ta–In, the film's atom first); contacts within 1.17 times their covalent radii and 0.7 Å of both atoms' shortest: Ta–In 45.7 per nm² at 2.98–3.42 Å", "structure": {"cell_A": [[3.307, 0.0, 0.0], [0.0, 3.307, 0.0], [0.0, 0.0, 34.56]], "symbols": "In In In In In Ta Ta Ta Ta Ta Ta Ta", "substrate_atoms": 5, "positions_from_the_learned_potential_A": [[0.0, 3.31, 6.88], [1.65, 1.65, 9.24], [0.0, 0.0, 11.6], [1.64, 1.63, 13.99], [3.27, 3.25, 16.25], [1.63, 1.59, 27.68], [3.28, 3.24, 26.25], [1.63, 1.59, 24.59], [3.29, 3.25, 22.92], [1.63, 1.59, 21.29], [3.28, 3.25, 19.62], [1.62, 1.6, 18.11]], "relaxed_positions_A": [[0.0, 3.31, 6.88], [1.65, 1.65, 9.24], [0.0, 0.0, 11.6], [1.65, 1.64, 14.04], [3.28, 3.25, 16.33], [1.62, 1.59, 27.81], [3.28, 3.24, 26.38], [1.63, 1.59, 24.72], [3.28, 3.25, 23.05], [1.63, 1.59, 21.38], [3.28, 3.25, 19.75], [1.62, 1.59, 18.18]], "largest_force_eV_per_A": 0.025}, "run_times": ["structure search with the learned potential PET-MAD and D3 (12 atoms): 63 s on 16 vCPUs (AMD EPYC).", "r²SCAN+rVV10 relaxation of a slab in our DFT code, 3 runs (5 to 12 atoms): 17 to 34 s each on 16 vCPUs (AMD EPYC, Intel Xeon).", "r²SCAN+rVV10 single point of a slab in our DFT code, 3 runs (5 to 12 atoms): 5 to 19 s each on 16 vCPUs (AMD EPYC, Intel Xeon)."]}